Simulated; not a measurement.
{"formula": "GaAl4", "space_group": "I4/mmm", "property": "Bader charges", "method": {"name": "r²SCAN, with Bader's analysis of the density", "program": "our DFT code", "known_error": "In our tests on over 100 crystals, our DFT code's and VASP's mean charges of an element differed by 0.01 e in the median, and by about 0.3 e at most, in perchlorates, where our DFT code's match a calculation with all the electrons."}, "notes": ["Sites are numbered by element in the order of the structure's list, and are given only where an element's atoms differ by 0.05 e or more.", "A Bader charge is not an oxidation state: in a salt it's usually smaller, and in an alloy it also counts how the atoms share the space.", "Our own script averages the atoms' charges, and gives any maximum of the density on a bond between two like atoms of a non-metal or metalloid to those atoms.", "Electrons between the atoms, as in an electride, count as an atom's unless the density has a maximum there."], "structure": {"cell": {"a": 2.865, "c": 19.669}, "sites": [["Ga", "2a", 0, 0, 0], ["Al", "4e", 0, 0, 0.2004], ["Al", "4e", 0, 0, 0.3984]], "relaxed_in": "r²SCAN", "starting_structure": "a calculated one from the Alexandria database"}, "values": {"mean_charges_e": {"Ga": -0.59, "Al": 0.15}, "charges_of_unlike_sites_e": {"Al1": 0.04, "Al2": 0.25}, "mean_basin_volumes_Å3": {"Ga": 19.1, "Al": 15.4}}, "ground_state": {"method": "r²SCAN", "program": "our DFT code", "energy_above_hull_meV_per_atom": 37, "magnetic_order": "none"}, "run_times": {"this_property": ["Our DFT code, r²SCAN single point with Bader charges (5 atoms, 1,152 k-points): 8 s on 4 vCPUs (AMD EPYC)."]}}